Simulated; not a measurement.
{"material": "amorphous SiO₂/largely crystalline HfO₂ with an oxide layer of 50% Lu and 50% Yb", "family": "dipole layers between amorphous silica and largely crystalline hafnia", "design": {"dopant": "Lu", "codopant": "Yb", "share": 50}, "added_cations_1e14_per_cm2": {"Lu": 3.63, "Yb": 3.63}, "method": "Learned potentials made this structure. NEP89 quenched the two films, and PET-MAD relaxed them, and then, with every mass set to 25 u, melted the middle of the stack at 5000 K, held it at 3200 K for 4.5 ps, cooled it to 1400 K in 9 ps and then to 100 K, and relaxed it. r²SCAN in VASP at 420 eV (PAW, Γ point, dipole correction) then relaxed it for up to 12 steps, towards 0.12 eV/Å. Atoms tagged 0 stayed where the potentials put them, and those tagged 2 moved as one body. A threshold shift is the vacuum step of a blank, which is the same stack with a layer of HfO₂, less this stack's. The learned potential is poor for open 4f shells, so it melted Lu in place of Yb, and only the DFT relaxation tells the two apart. There Yb is trivalent, with its 4f electrons held in the core, so their levels are left out of the gap. Our DFT code has no PAW file of Eu, Gd or Yb with 4f in the core, so VASP calculated these cells. The undoped ones are our DFT code's.", "check_against_measurements": "This method missed its check: for six elements, differences between mean shifts were 0.32 V off, where 0.25 was allowed and predicting no change gives 0.44. That supports a large change's direction, and not its size. The other quantities are unchecked. No measured shift was compared for Lu. No measured shift was compared for Yb.", "limits": "There is no silicon channel, gate metal or fixed charge, and the layer was put at the interface by hand. The potentials have no explicit long-range electrostatics. PET-MAD's energies favour large dipoles more than r²SCAN's do, so it probably exaggerates differences between layers. The slab's free faces can set its gap. The melt's height is fixed by an assumed volume for each oxide, which the added thickness mostly repeats.", "note": "This is one small glass. Its step scatters from glass to glass by 0.6 to 1.2 V, depending on the layer, so only the mean of many is a prediction. A state's shares are of its weight inside VASP's PAW spheres, and another division would give other shares.", "zero_of_the_shifts": "The blank only adds HfO₂ to HfO₂, which should shift nothing, yet its vacuum step lies 0.26 ± 0.05 V from that of the stack with no layer, for an unknown cause. So the zero of these shifts is unsure by about that much, and those from the blank were mostly more negative than the measured ones.", "threshold_shift_of_all_cells_V": {"mean": -0.288, "standard_error": 0.083, "cells": 128, "mean_from_the_stack_with_no_layer": -0.023}, "r2SCAN": {"vacuum_step_hafnia_less_silica_eV": -1.877, "slab_gap_eV": 3.917, "highest_filled_state_shares": {"O": 0.96, "Si": 0.01, "Hf": 0.0, "Lu": 0.03, "Yb": 0.0}, "lowest_empty_state_shares": {"O": 0.19, "Si": 0.0, "Hf": 0.69, "Lu": 0.02, "Yb": 0.09}, "threshold_shift_V": 0.822, "largest_force_left_eV_per_angstrom": 0.283, "dopants": {"Lu": {"effective_coordination_number": 4.96, "oxygen_bond_angstrom": 2.146, "share_of_its_oxygens_on_Si": 0.37, "share_of_its_oxygens_on_Hf": 0.63}, "Yb": {"effective_coordination_number": 4.73, "oxygen_bond_angstrom": 2.167, "share_of_its_oxygens_on_Si": 0.57, "share_of_its_oxygens_on_Hf": 0.5}}, "Si_O_Si_bridges": 39, "oxygens_on_one_Si": 17, "O_O_bonds": 0}, "structure_from_the_learned_potentials": {"cell_angstrom": [10.5, 10.5, 29.0], "elements": "O Si O O O Si Si Si Si O O Si O O Si O O Si O O O Si O O O O O Si Si Si O O O O O Si O Si O Si O O O Si Si O O O Si Si O O Si O Si O O O O O O Si O O Si O O O O O O Si Hf O O Hf O Hf O Hf O O Hf O Hf O O O O O Hf Hf Hf O O Hf O O O Hf O Hf O Hf O O O O Hf Hf Hf Hf O Hf O O O Hf O O O O O Hf O Hf O O O O Hf O O O O Hf O O O O O Hf O O O Lu O Yb O Yb Lu O O O O Yb Yb O Lu O O O O Lu", "tags": "00010110100001111010110111100011010001011100000110011110100001100101011122221121112222111111222122112222111122111222211221212211111221112122221111111111111111111111", "positions_angstrom": [[9.705, 2.914, 5.211], [5.353, 4.503, 6.622], [2.316, 9.972, 5.736], [6.418, 3.937, 10.73], [0.91, 6.389, 7.552], [9.635, 6.278, 11.936], [5.708, 3.082, 14.81], [0.956, 6.766, 5.953], [1.88, 7.296, 12.757], [6.154, 0.969, 7.818], [7.594, 1.298, 5.65], [10.492, 2.656, 8.362], [0.578, 3.699, 7.266], [7.599, 8.751, 9.857], [5.782, 4.226, 12.21], [3.319, 7.314, 12.125], [1.935, 10.209, 10.297], [9.18, 1.547, 5.988], [5.328, 9.962, 9.95], [6.654, 5.392, 6.243], [1.412, 2.98, 11.582], [2.493, 8.941, 15.029], [1.204, 1.643, 8.74], [2.133, 10.285, 15.867], [8.884, 6.769, 13.306], [6.391, 3.182, 13.341], [9.909, 4.663, 12.069], [7.882, 5.614, 7.248], [3.874, 9.891, 6.273], [2.011, 6.292, 8.738], [9.31, 9.645, 15.567], [6.336, 6.351, 9.81], [5.508, 2.968, 6.105], [1.65, 8.637, 13.68], [10.183, 0.298, 5.638], [0.75, 9.684, 6.202], [4.953, 0.424, 5.57], [7.717, 7.203, 9.544], [9.308, 1.839, 7.587], [2.697, 6.246, 15.379], [9.878, 0.209, 9.892], [4.207, 4.024, 12.029], [0.666, 5.363, 5.13], [6.073, 1.426, 6.252], [3.725, 6.947, 6.435], [9.153, 5.271, 6.404], [5.13, 4.514, 8.243], [1.837, 5.597, 10.069], [10.344, 3.307, 11.265], [10.303, 4.247, 5.945], [4.221, 5.457, 5.978], [10.042, 3.45, 9.681], [0.843, 0.079, 9.204], [7.498, 0.61, 10.933], [6.317, 4.764, 9.357], [3.804, 10.355, 7.837], [9.485, 2.059, 11.808], [2.442, 7.147, 5.499], [4.506, 8.368, 6.198], [0.769, 9.697, 7.835], [0.193, 8.203, 5.736], [6.687, 9.721, 10.786], [6.48, 9.003, 12.231], [7.91, 7.113, 7.899], [4.909, 0.551, 8.787], [0.554, 7.065, 11.907], [7.689, 4.542, 8.47], [4.277, 1.772, 9.589], [3.37, 6.848, 8.031], [0.79, 3.656, 18.157], [8.873, 6.584, 10.526], [9.096, 0.566, 11.279], [0.876, 6.498, 23.432], [0.867, 2.495, 21.864], [0.875, 5.021, 22.048], [4.374, 1.244, 23.444], [8.038, 0.946, 17.698], [2.712, 10.136, 18.076], [2.625, 5.347, 23.864], [7.994, 7.682, 19.714], [6.686, 7.723, 14.666], [6.017, 3.641, 20.205], [6.123, 3.907, 22.338], [6.126, 0.095, 23.87], [0.872, 1.24, 23.444], [7.872, 10.274, 22.05], [2.198, 5.119, 16.402], [2.353, 6.676, 19.557], [2.712, 9.137, 20.105], [6.562, 6.34, 16.814], [6.157, 4.757, 18.056], [4.445, 2.407, 19.737], [7.874, 6.496, 23.435], [4.37, 7.744, 21.856], [0.874, 10.276, 22.042], [0.836, 2.391, 19.773], [2.622, 2.537, 23.818], [7.869, 2.497, 21.858], [0.822, 9.35, 18.132], [6.088, 0.817, 17.152], [6.126, 7.787, 23.812], [7.873, 1.245, 23.442], [4.375, 10.272, 22.055], [2.624, 3.905, 22.342], [1.681, 2.535, 14.936], [6.46, 4.014, 15.882], [9.865, 1.149, 19.338], [5.688, 1.515, 15.27], [6.123, 9.158, 22.34], [9.623, 9.161, 22.328], [3.35, 1.4, 15.055], [9.387, 9.948, 17.437], [10.008, 6.622, 19.346], [4.374, 6.491, 23.439], [2.617, 7.79, 23.809], [9.616, 2.541, 23.82], [7.869, 7.746, 21.849], [0.818, 8.007, 19.742], [4.081, 8.637, 17.88], [9.625, 5.352, 23.862], [4.373, 5.02, 22.049], [7.741, 3.425, 18.193], [9.624, 7.792, 23.799], [4.25, 7.711, 19.707], [4.37, 2.493, 21.859], [2.622, 9.158, 22.334], [3.319, 1.34, 13.119], [2.656, 3.648, 20.226], [9.568, 3.574, 20.207], [4.455, 3.523, 18.077], [5.418, 7.871, 16.246], [9.625, 0.097, 23.86], [6.124, 5.345, 23.863], [9.574, 8.975, 20.302], [7.491, 5.834, 19.211], [7.998, 2.083, 19.579], [2.619, 0.095, 23.863], [5.999, 1.182, 19.25], [7.873, 5.024, 22.047], [0.876, 7.746, 21.846], [6.121, 2.538, 23.813], [9.622, 3.909, 22.343], [4.107, 8.982, 14.763], [4.693, 6.04, 18.732], [8.352, 8.445, 17.962], [2.795, 4.93, 18.513], [6.197, 5.646, 12.908], [7.589, 5.702, 14.935], [1.958, 5.93, 13.901], [8.421, 8.875, 13.82], [9.305, 4.913, 18.446], [9.354, 9.972, 12.399], [9.332, 4.984, 16.175], [6.119, 8.507, 20.118], [6.329, 9.543, 16.656], [5.181, 7.536, 13.039], [0.557, 3.836, 16.089], [4.1, 3.368, 14.81], [2.586, 3.762, 13.193], [2.136, 7.649, 15.981], [2.512, 1.241, 19.313], [4.008, 0.909, 17.157], [4.273, 6.389, 15.174], [2.864, 1.417, 11.008]]}, "structure_after_r2SCAN": {"cell_angstrom": [10.5, 10.5, 29.0], "elements": "O Si O O O Si Si Si Si O O Si O O Si O O Si O O O Si O O O O O Si Si Si O O O O O Si O Si O Si O O O Si Si O O O Si Si O O Si O Si O O O O O O Si O O Si O O O O O O Si Hf O O Hf O Hf O Hf O O Hf O Hf O O O O O Hf Hf Hf O O Hf O O O Hf O Hf O Hf O O O O Hf Hf Hf Hf O Hf O O O Hf O O O O O Hf O Hf O O O O Hf O O O O Hf O O O O O Hf O O O Lu O Yb O Yb Lu O O O O Yb Yb O Lu O O O O Lu", "tags": "00010110100001111010110111100011010001011100000110011110100001100101011122221121112222111111222122112222111122111222211221212211111221112122221111111111111111111111", "positions_angstrom": [[9.705, 2.914, 5.211], [5.353, 4.503, 6.622], [2.316, 9.972, 5.736], [6.376, 3.96, 10.701], [0.91, 6.389, 7.552], [9.49, 6.263, 11.882], [5.4, 3.15, 14.647], [0.956, 6.766, 5.953], [1.66, 7.454, 12.534], [6.154, 0.969, 7.818], [7.594, 1.298, 5.65], [10.492, 2.656, 8.362], [0.578, 3.699, 7.266], [7.617, 8.734, 9.895], [5.552, 4.218, 12.075], [3.106, 7.41, 11.922], [1.98, 10.226, 10.281], [9.18, 1.547, 5.988], [5.324, 9.922, 9.9], [6.654, 5.392, 6.243], [1.342, 2.962, 11.525], [2.247, 9.052, 14.776], [1.204, 1.643, 8.74], [1.908, 10.386, 15.639], [8.679, 6.741, 13.218], [6.228, 3.267, 13.256], [9.93, 4.677, 12.08], [7.882, 5.614, 7.248], [3.874, 9.891, 6.273], [2.011, 6.292, 8.738], [9.05, 9.795, 15.451], [6.247, 6.378, 9.744], [5.508, 2.968, 6.105], [1.407, 8.801, 13.421], [10.183, 0.298, 5.638], [0.75, 9.684, 6.202], [4.953, 0.424, 5.57], [7.649, 7.199, 9.515], [9.308, 1.839, 7.587], [2.338, 6.371, 15.224], [9.908, 0.224, 9.923], [4.018, 3.814, 11.797], [0.666, 5.363, 5.13], [6.073, 1.426, 6.252], [3.725, 6.947, 6.435], [9.153, 5.271, 6.404], [5.13, 4.514, 8.243], [1.847, 5.589, 10.072], [10.28, 3.302, 11.243], [10.303, 4.247, 5.945], [4.221, 5.457, 5.978], [9.99, 3.452, 9.664], [0.865, 0.078, 9.206], [7.473, 0.658, 10.828], [6.305, 4.779, 9.33], [3.804, 10.355, 7.837], [9.402, 2.084, 11.821], [2.442, 7.147, 5.499], [4.506, 8.368, 6.198], [0.769, 9.697, 7.835], [0.193, 8.203, 5.736], [6.684, 9.757, 10.735], [6.414, 9.092, 12.194], [7.91, 7.113, 7.899], [4.909, 0.551, 8.787], [0.324, 7.169, 11.724], [7.689, 4.542, 8.47], [4.305, 1.771, 9.598], [3.37, 6.848, 8.031], [0.41, 3.59, 17.814], [8.718, 6.44, 10.48], [9.053, 0.588, 11.258], [0.476, 6.423, 23.115], [0.468, 2.421, 21.547], [0.476, 4.946, 21.731], [3.974, 1.169, 23.127], [7.642, 0.918, 17.508], [2.362, 10.106, 17.836], [2.225, 5.272, 23.547], [7.607, 7.638, 19.408], [6.41, 7.71, 14.504], [5.556, 3.645, 19.911], [5.723, 3.832, 22.021], [5.726, 0.021, 23.554], [0.472, 1.166, 23.127], [7.472, 10.2, 21.733], [1.721, 5.23, 16.172], [1.967, 6.644, 19.259], [2.331, 9.087, 19.824], [6.257, 6.346, 16.642], [5.77, 4.744, 17.84], [4.032, 2.358, 19.409], [7.474, 6.422, 23.118], [3.97, 7.67, 21.54], [0.474, 10.201, 21.726], [0.465, 2.357, 19.465], [2.222, 2.463, 23.501], [7.469, 2.422, 21.541], [0.477, 9.329, 17.879], [5.716, 0.828, 16.944], [5.726, 7.712, 23.495], [7.473, 1.171, 23.125], [3.975, 10.197, 21.738], [2.224, 3.83, 22.025], [1.428, 2.745, 14.53], [6.106, 4.049, 15.758], [9.515, 1.1, 19.022], [5.29, 1.599, 15.118], [5.724, 9.084, 22.023], [9.223, 9.087, 22.011], [3.029, 1.548, 14.862], [9.032, 9.961, 17.334], [9.619, 6.609, 18.99], [3.974, 6.417, 23.122], [2.218, 7.715, 23.492], [9.216, 2.466, 23.503], [7.47, 7.672, 21.532], [0.44, 7.956, 19.438], [3.757, 8.644, 17.634], [9.225, 5.277, 23.545], [3.973, 4.946, 21.732], [7.352, 3.394, 17.966], [9.224, 7.717, 23.482], [3.863, 7.672, 19.419], [3.97, 2.418, 21.542], [2.222, 9.083, 22.017], [3.195, 1.083, 13.058], [2.243, 3.616, 19.916], [9.205, 3.517, 19.912], [4.046, 3.521, 17.793], [5.125, 7.862, 16.069], [9.225, 0.022, 23.543], [5.724, 5.271, 23.546], [9.188, 8.936, 19.986], [7.134, 5.779, 18.982], [7.627, 2.035, 19.307], [2.219, 0.02, 23.546], [5.64, 1.18, 19.045], [7.473, 4.949, 21.73], [0.476, 7.671, 21.529], [5.721, 2.463, 23.496], [9.222, 3.834, 22.026], [3.854, 8.906, 14.528], [4.286, 6.02, 18.442], [7.901, 8.461, 17.688], [2.406, 4.907, 18.221], [5.784, 5.686, 12.764], [7.232, 5.696, 14.757], [1.695, 6.109, 13.695], [8.191, 8.886, 13.745], [8.919, 4.86, 18.184], [9.198, 9.99, 12.396], [8.94, 4.996, 15.964], [5.729, 8.458, 19.834], [5.946, 9.607, 16.333], [4.96, 7.684, 12.852], [0.165, 3.872, 15.74], [3.817, 3.498, 14.501], [2.374, 4.085, 12.959], [1.78, 7.8, 15.747], [2.103, 1.188, 19.086], [3.669, 0.956, 17.06], [3.931, 6.383, 15.133], [2.858, 1.475, 10.993]]}, "run_times": ["melt and quench of 2 cells with the learned potential PET-MAD, 64 runs (164 atoms): 2,031 to 5,452 s each on 4 vCPUs (AMD EPYC, Intel Xeon).", "r²SCAN relaxation in VASP, 128 runs (164 atoms): 2,058 to 8,592 s each on 16 vCPUs (AMD EPYC, Intel Xeon).", "HSE06 single point in VASP, 4 runs (164 atoms): 1,301 to 2,022 s each on 16 vCPUs (AMD EPYC, Intel Xeon)."]}